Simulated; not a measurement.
{"formula": "MgNi4In", "space_group": "F-43m", "property": "relaxed structure and formation energy", "method": {"name": "r²SCAN", "program": "dft", "known_error": "On alloys and other crystals with few anions or none in our tests, it missed measured formation enthalpies by 0.05 eV per atom and volumes by 1.5% on average. Its competing phases and elements may have used any of our builds. Put on one zero, their energies agreed within 0.13 meV per atom in nine of ten, but about one magnetic run in fifty ended in another state."}, "notes": ["A learned potential took the relaxation's first steps, and DFT finished it. No distortion of lower symmetry was looked for, except any that an order of spins or orbitals brings, so the crystal may be unstable against one.", "The hull is built from a list of measured and predicted phases of these elements, in the same method. Most of those were relaxed by a learned potential and then loosely by DFT, which in a few left the potential's cell as it was.", "In our tests the cohesive energies of 22 transition metals missed by 0.4 eV per atom on average, and a compound carries its elements' errors in proportion.", "The states at the Fermi level are averaged over about 0.1 eV.", "The formation energy is relative to hcp Mg, ferromagnetic fcc Ni and tetragonal In.", "Our list of phases has no other structure of this formula, so none was compared."], "values": {"formation_energy_eV_per_atom": -0.133, "energy_above_hull_meV_per_atom": 25, "cohesive_energy_eV_per_atom": 3.92, "band_gap_eV": 0.0, "states_at_fermi_level_per_eV_per_atom": 0.89, "unenhanced_sommerfeld_coefficient_mJ_per_K2_per_mol_of_atoms": 2.11, "density_g_per_cm3": 7.89, "volume_Å3_per_atom": 13.12, "magnetic_order": "none", "dimensions_of_bonding": 3, "is_polar": false, "nearest_neighbours_Å": {"Ni–Ni": 2.4, "Mg–Ni": 2.82, "Ni–In": 2.82}, "neighbours": {"Mg": "12 Ni at 2.82 Å and 4 In at 2.95 Å", "Ni": "6 Ni (3 at 2.40 and 3 at 2.41 Å), 3 Mg at 2.82 Å and 3 In at 2.82 Å [icosahedron]", "In": "12 Ni at 2.82 Å and 4 Mg at 2.95 Å"}, "lowest_mixture_of_other_formulas": [{"formula": "MgNi2", "space_group": "P6_3/mmc", "share_of_atoms": 0.5, "formation_energy_eV_per_atom": -0.167, "structure_is_from": "the Materials Project"}, {"formula": "NiIn", "space_group": "P6/mmm", "share_of_atoms": 0.333, "formation_energy_eV_per_atom": -0.222, "structure_is_from": "the Materials Project"}, {"formula": "Ni", "share_of_atoms": 0.167}], "energy_above_that_mixture_meV_per_atom": 25}, "structure": {"cell": {"a": 6.803}, "sites": [["Mg", "4a", 0, 0, 0], ["Ni", "16e", 0.625, 0.625, 0.625], ["In", "4c", 0.25, 0.25, 0.25]], "relaxed_in": "r²SCAN", "before_relaxation": {"source": "a calculated one from the Alexandria database", "space_group": "F-43m", "cell": {"a": 6.88}, "sites": [["Mg", "4a", 0, 0, 0], ["Ni", "16e", 0.6251, 0.6251, 0.6251], ["In", "4c", 0.25, 0.25, 0.25]]}}, "notes_on_the_results": {"notes": ["The relaxed crystal is itself among the listed phases, one from Alexandria.", "Weak moments appear on a coarse mesh of k-points, but not on the finest."]}, "run_times": {"relaxation_and_ground_state": ["The learned potential PET-OMat, first guess at the structure, which DFT may not use (6 atoms): 9 s on 4 vCPUs (AMD EPYC).", "r²SCAN single point, 14 runs: from 6 s (6 atoms, 432 k-points, light settings) to 20 s (12 atoms, 256 k-points, spin-polarised, light settings) on 4 vCPUs, summing to 3.0 min.", "r²SCAN relaxation (6 atoms, 8×8×8 k-mesh, spin-polarised, 5 steps): 19 s on 4 vCPUs (AMD EPYC).", "r²SCAN single point with band energies (6 atoms, 8×8×8 k-mesh, bands at 108 k-points): 14 s on 4 vCPUs (AMD EPYC).", "Together these used 15 vCPU-minutes."]}}